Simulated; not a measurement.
{"formula": "Ba4InNb3O12", "space_group": "Im-3m", "property": "Bader charges", "method": {"name": "r²SCAN, with Bader's analysis of the density", "program": "our DFT code", "known_error": "In our tests on over 100 crystals, our DFT code's and VASP's mean charges of an element differed by 0.01 e in the median, and by about 0.3 e at most, in perchlorates, where our DFT code's match a calculation with all the electrons."}, "notes": ["A Bader charge is not an oxidation state: in a salt it's usually smaller, and in an alloy it also counts how the atoms share the space.", "Our own script averages the atoms' charges, and gives any maximum of the density on a bond between two like atoms of a non-metal or metalloid to those atoms.", "Electrons between the atoms, as in an electride, count as an atom's unless the density has a maximum there.", "The remaining notes are on the crystal's structure and ground state.", "Without a U, r²SCAN can turn an insulating oxide or halide with moments into a metal.", "r²SCAN can give a metal moments that are too large, or that the real one lacks, and can choose the wrong order."], "caution": "The crystal's structure or ground state is in some doubt; see the notes after the results.", "values": {"mean_charges_e": {"Ba": 1.58, "In": 1.98, "Nb": 2.59, "O": -1.34}, "mean_basin_volumes_Å3": {"Ba": 21.7, "In": 10.8, "Nb": 9.7, "O": 13.0}}, "structure": {"cell": {"a": 8.266}, "sites": [["Ba", "8c", 0.25, 0.25, 0.25], ["In", "2a", 0, 0, 0], ["Nb", "6b", 0, 0.5, 0.5], ["O", "12d", 0.25, 0, 0.5], ["O", "12e", 0.2597, 0, 0]], "relaxed_in": "r²SCAN", "starting_structure": "a calculated one from the Alexandria database"}, "ground_state": {"method": "r²SCAN", "program": "our DFT code", "energy_above_hull_meV_per_atom": 67, "magnetic_order": "ferromagnetic"}, "notes_on_the_results": {"notes": ["The remaining notes are on the crystal's structure and ground state.", "The Nb ions lie on a symmetry axis and, by a rough count from the net moment, may have their d level partly filled, and no run started from a Jahn–Teller distortion that alternates from ion to ion. So r²SCAN could have missed a gap that needs such a distortion, or an order of the orbitals or charges.", "The ground state's Fermi level lies about 0.6 eV above a gap of about 2.9 eV, with 2 electrons between them for every 20 atoms."]}, "run_times": {"this_property": ["Our DFT code, r²SCAN single point with Bader charges (20 atoms, 8×8×8 k-mesh, spin-polarised): 23 s on 16 vCPUs (AMD EPYC)."]}}